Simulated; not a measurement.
{"material": "monolayer PdSe₂ on Al(111)", "family": "contacts to monolayer semiconductors", "design": {"channel": "PdSe2", "contact": "Al", "face": null}, "system": "monolayer PdSe₂ on Al(111)", "channel": "PdSe₂", "contact": "Al", "contact_structure": "fcc", "contact_face": "(111)", "method": "One unstrained sheet on a slab of the contact, relaxed in r²SCAN+rVV10 by our DFT code, with 0.1 eV of Gaussian smearing, from a structure that the learned potential PET-MAD had chosen and relaxed. The free sheet's HSE06 band edges, with spin–orbit shifts from r²SCAN in VASP, are placed by the electrostatic potential at the sheet's innermost atoms. The values are the cells' weighted mean.", "check_against_measurements": {"summary": "Against published spectra of 18 monolayers on clean conductors (such as those of Bruix et al.), hole barriers were 0.20 eV off (root mean square, and 0.64 at worst), and the change from one channel to another 0.13 eV off, while three monolayer transistors' electron barriers (Xing et al. and Liu et al.) were 0.16 to 0.63 eV under the calculated ones. The change from one contact to another is much less sure: in those spectra it was 0.23 eV off, no better than predicting no change (0.20), and in devices, mostly of thicker flakes that were calculated as one sheet, it was 0.34 eV off against 0.42, a gain that rests on one laboratory's series, with only 5 of 14 large calculated changes measured at half their size or more. One more measured contact gave no result, as its relaxation didn't settle. A later comparison, with one spectrum each of MoSSe, WSSe, PtTe₂, phosphorene, arsenene and PbI₂ (such as that of Sakano et al.), was worse: their hole barriers were 0.38 eV off (0.73 for phosphorene), and a change of channel 0.41 eV, against 0.73 for predicting none. Beyond those, only the dichalcogenides of Mo and W, PtSe₂, InSe and GaSe were compared. The other properties, the metallic compounds and most of the other contacts weren't.", "properties": {"electron barrier": {"bar": "missed, with an error of 0.23 eV in a change of contact in spectra, against 0.20 for predicting no change, though it met the bar in devices and, over all the spectra, for a change of channel", "least_change_taken_as_resolved": "0.45 eV"}, "hole barrier": {"bar": "missed, with an error of 0.23 eV in a change of contact in spectra, against 0.20 for predicting no change, though it met the bar in devices and, over all the spectra, for a change of channel", "least_change_taken_as_resolved": "0.45 eV"}}, "failed": {"a barrier's change between two contacts, against spectra": "an error in a change of 0.23 eV, against a bar of 0.40 and 0.20 for predicting no change, though it beat that against devices"}}, "limits": "This is an ideal, clean and static contact to an undoped sheet, unlike a metal that is evaporated straight onto one. The free sheet's edges are moved rigidly, which leaves out the contact's screening of the gap and the mixing of their states. Barriers read from transistors can be far lower. Only pure Fe, Co and Ni have spin, and no charge density wave is looked for, though a contact's free top layer can relax into one. The sheet can shift one thin slab's work function by up to about 0.3 eV.", "caution": "Some of these results are doubtful; see the notes after them.", "definitions": "The electron barrier is the sheet's conduction edge less the Fermi level, and the hole barrier the Fermi level less its valence edge. The spacing is between the two facing planes of atoms. The work of separation parts the two without letting either relax.", "free_sheet": {"structure": "pentagonal", "lattice_A": [5.642, 5.847], "ionisation_energy_eV": 5.971, "electron_affinity_eV": 3.726}, "values": {"electron_barrier_eV": 0.87, "hole_barrier_eV": 1.375, "work_function_of_slab_underside_eV": 4.122, "vacuum_level_change_on_adding_sheet_eV": 0.948, "rigid_work_of_separation_J_per_m2": 1.961, "spacing_between_outer_planes_A": 2.261}, "cells": [{"contact_thickness": "4 planes", "contact_strains": [0.0001, -0.0027], "area_A2": 164.92, "weight": 0.5, "values": {"electron_barrier_eV": 0.843, "hole_barrier_eV": 1.402, "work_function_of_slab_underside_eV": 4.104, "vacuum_level_change_on_adding_sheet_eV": 0.863, "rigid_work_of_separation_J_per_m2": 1.528, "spacing_between_outer_planes_A": 2.348}, "largest_force_eV_per_A": 0.027, "structure_from_learned_potential": {"cell_A": [[5.642, 0.0, 0.0], [0.0, 29.233, 0.0], [0.0, 0.0, 25.385]], "symbols": ["Se", "Se", "Pd", "Pd", "Se", "Se", "Se", "Se", "Pd", "Pd", "Se", "Se", "Se", "Se", "Pd", "Pd", "Se", "Se", "Se", "Se", "Pd", "Pd", "Se", "Se", "Se", "Se", "Pd", "Pd", "Se", "Se", "Al", "Al", "Al", "Al", "Al", "Al", "Al", "Al", "Al", "Al", "Al", "Al", "Al", "Al", "Al", "Al", "Al", "Al", "Al", "Al", "Al", "Al", "Al", "Al", "Al", "Al", "Al", "Al", "Al", "Al", "Al", "Al", "Al", "Al", "Al", "Al", "Al", "Al", "Al", "Al", "Al", "Al", "Al", "Al", "Al", "Al", "Al", "Al", "Al", "Al", "Al", "Al", "Al", "Al", "Al", "Al", "Al", "Al", "Al", "Al", "Al", "Al", "Al", "Al", "Al", "Al", "Al", "Al", "Al", "Al", "Al", "Al", "Al", "Al", "Al", "Al", "Al", "Al", "Al", "Al", "Al", "Al", "Al", "Al", "Al", "Al", "Al", "Al", "Al", "Al", "Al", "Al", "Al", "Al", "Al", "Al"], "positions_A": [[3.872, 19.286, 18.158], [5.483, 22.131, 18.385], [5.996, 19.996, 17.096], [9.384, 22.514, 16.663], [7.312, 23.406, 15.671], [8.306, 20.373, 16.394], [4.733, 24.418, 17.797], [4.824, 27.87, 17.682], [5.321, 26.024, 15.846], [8.322, 28.772, 16.929], [6.04, 29.514, 16.503], [7.939, 26.474, 16.146], [3.151, 30.908, 18.029], [4.633, 33.867, 18.351], [5.299, 31.728, 17.318], [8.506, 34.538, 16.799], [6.402, 35.425, 15.904], [7.515, 32.35, 16.573], [3.776, 36.608, 17.67], [5.331, 39.682, 18.05], [5.791, 37.655, 16.76], [8.806, 40.535, 17.427], [6.611, 41.243, 16.681], [8.114, 38.391, 16.525], [3.81, 42.714, 18.289], [5.457, 45.636, 18.285], [5.982, 43.432, 17.441], [8.918, 46.287, 17.428], [6.689, 46.906, 16.623], [8.227, 44.066, 16.714], [4.127, 26.933, 13.933], [1.284, 26.86, 13.931], [2.857, 24.418, 13.827], [4.23, 21.92, 14.023], [-0.11, 24.392, 13.955], [1.344, 21.804, 13.86], [2.816, 19.427, 13.984], [4.16, 17.013, 13.963], [-0.047, 19.468, 14.038], [1.329, 17.013, 14.046], [2.768, 14.554, 14.082], [4.167, 12.136, 13.932], [-0.063, 14.575, 14.006], [1.341, 12.113, 14.014], [2.825, 9.718, 14.032], [4.211, 7.31, 13.856], [-0.034, 9.681, 14.014], [1.457, 7.33, 13.836], [2.939, 4.887, 14.092], [4.325, 2.473, 13.968], [0.036, 4.817, 13.913], [1.518, 2.478, 14.014], [2.848, 0.077, 14.072], [0.006, 0.069, 13.974], [0.0, 27.609, 11.632], [2.821, 27.609, 11.632], [4.231, 25.173, 11.632], [0.0, 22.737, 11.632], [1.41, 25.173, 11.632], [2.821, 22.737, 11.632], [4.231, 20.3, 11.632], [0.0, 17.864, 11.632], [1.41, 20.3, 11.632], [2.821, 17.864, 11.632], [4.231, 15.428, 11.632], [0.0, 12.992, 11.632], [1.41, 15.428, 11.632], [2.821, 12.992, 11.632], [4.231, 10.556, 11.632], [5.642, 8.12, 11.632], [1.41, 10.556, 11.632], [2.821, 8.12, 11.632], [4.231, 5.684, 11.632], [5.642, 3.248, 11.632], [1.41, 5.684, 11.632], [2.821, 3.248, 11.632], [4.231, 0.812, 11.632], [1.41, 0.812, 11.632], [1.41, 28.421, 9.325], [4.231, 28.421, 9.325], [0.0, 25.985, 9.325], [1.41, 23.549, 9.325], [2.821, 25.985, 9.325], [4.231, 23.549, 9.325], [0.0, 21.112, 9.325], [1.41, 18.676, 9.325], [2.821, 21.112, 9.325], [4.231, 18.676, 9.325], [5.642, 16.24, 9.325], [1.41, 13.804, 9.325], [2.821, 16.24, 9.325], [4.231, 13.804, 9.325], [5.642, 11.368, 9.325], [1.41, 8.932, 9.325], [2.821, 11.368, 9.325], [4.231, 8.932, 9.325], [5.642, 6.496, 9.325], [1.41, 4.06, 9.325], [2.821, 6.496, 9.325], [4.231, 4.06, 9.325], [5.642, 1.624, 9.325], [2.821, 1.624, 9.325], [2.821, 0.0, 7.0], [0.0, 0.0, 7.0], [1.41, 26.797, 7.0], [2.821, 24.361, 7.0], [4.231, 26.797, 7.0], [0.0, 24.361, 7.0], [1.41, 21.925, 7.0], [2.821, 19.488, 7.0], [4.231, 21.925, 7.0], [0.0, 19.488, 7.0], [1.41, 17.052, 7.0], [2.821, 14.616, 7.0], [4.231, 17.052, 7.0], [0.0, 14.616, 7.0], [1.41, 12.18, 7.0], [2.821, 9.744, 7.0], [4.231, 12.18, 7.0], [0.0, 9.744, 7.0], [1.41, 7.308, 7.0], [2.821, 4.872, 7.0], [4.231, 7.308, 7.0], [0.0, 4.872, 7.0], [1.41, 2.436, 7.0], [4.231, 2.436, 7.0]]}, "structure_after_dft": {"cell_A": [[5.642, 0.0, 0.0], [0.0, 29.233, 0.0], [0.0, 0.0, 25.385]], "symbols": ["Se", "Se", "Pd", "Pd", "Se", "Se", "Se", "Se", "Pd", "Pd", "Se", "Se", "Se", "Se", "Pd", "Pd", "Se", "Se", "Se", "Se", "Pd", "Pd", "Se", "Se", "Se", "Se", "Pd", "Pd", "Se", "Se", "Al", "Al", "Al", "Al", "Al", "Al", "Al", "Al", "Al", "Al", "Al", "Al", "Al", "Al", "Al", "Al", "Al", "Al", "Al", "Al", "Al", "Al", "Al", "Al", "Al", "Al", "Al", "Al", "Al", "Al", "Al", "Al", "Al", "Al", "Al", "Al", "Al", "Al", "Al", "Al", "Al", "Al", "Al", "Al", "Al", "Al", "Al", "Al", "Al", "Al", "Al", "Al", "Al", "Al", "Al", "Al", "Al", "Al", "Al", "Al", "Al", "Al", "Al", "Al", "Al", "Al", "Al", "Al", "Al", "Al", "Al", "Al", "Al", "Al", "Al", "Al", "Al", "Al", "Al", "Al", "Al", "Al", "Al", "Al", "Al", "Al", "Al", "Al", "Al", "Al", "Al", "Al", "Al", "Al", "Al", "Al"], "positions_A": [[3.876, 19.32, 18.07], [5.692, 22.274, 18.174], [5.877, 20.089, 16.716], [9.562, 22.557, 16.457], [7.376, 23.52, 15.711], [8.304, 20.459, 16.27], [4.685, 24.442, 17.844], [4.885, 27.938, 17.716], [5.455, 26.008, 15.889], [8.414, 28.865, 16.884], [6.107, 29.56, 16.494], [8.033, 26.561, 16.206], [3.237, 30.979, 18.004], [4.674, 33.888, 18.262], [5.363, 31.794, 17.216], [8.498, 34.657, 16.823], [6.358, 35.518, 15.954], [7.595, 32.438, 16.507], [3.684, 36.721, 17.805], [5.217, 39.73, 18.095], [5.701, 37.701, 16.855], [8.745, 40.591, 17.307], [6.536, 41.305, 16.59], [8.004, 38.425, 16.494], [3.777, 42.725, 18.226], [5.37, 45.677, 18.239], [5.906, 43.501, 17.319], [8.881, 46.358, 17.304], [6.643, 46.972, 16.472], [8.17, 44.135, 16.667], [4.107, 26.902, 14.053], [1.305, 26.869, 13.961], [2.867, 24.409, 13.803], [4.25, 21.916, 13.976], [-0.086, 24.399, 13.994], [1.352, 21.848, 13.93], [2.823, 19.423, 13.988], [4.189, 17.017, 13.974], [-0.031, 19.474, 14.096], [1.369, 17.013, 14.024], [2.794, 14.581, 14.076], [4.18, 12.158, 13.963], [-0.04, 14.581, 14.031], [1.368, 12.149, 14.005], [2.821, 9.739, 14.017], [4.217, 7.347, 13.884], [-0.026, 9.707, 14.023], [1.457, 7.336, 13.852], [2.926, 4.919, 14.077], [4.306, 2.492, 13.976], [0.024, 4.855, 13.96], [1.493, 2.505, 14.009], [2.843, 0.082, 14.074], [0.001, 0.076, 13.991], [0.0, 27.609, 11.649], [2.821, 27.609, 11.649], [4.231, 25.173, 11.649], [0.0, 22.737, 11.649], [1.41, 25.173, 11.649], [2.821, 22.737, 11.649], [4.231, 20.3, 11.649], [0.0, 17.864, 11.649], [1.41, 20.3, 11.649], [2.821, 17.864, 11.649], [4.231, 15.428, 11.649], [0.0, 12.992, 11.649], [1.41, 15.428, 11.649], [2.821, 12.992, 11.649], [4.231, 10.556, 11.649], [5.642, 8.12, 11.649], [1.41, 10.556, 11.649], [2.821, 8.12, 11.649], [4.231, 5.684, 11.649], [5.642, 3.248, 11.649], [1.41, 5.684, 11.649], [2.821, 3.248, 11.649], [4.231, 0.812, 11.649], [1.41, 0.812, 11.649], [1.41, 28.421, 9.345], [4.231, 28.421, 9.345], [0.0, 25.985, 9.345], [1.41, 23.549, 9.345], [2.821, 25.985, 9.345], [4.231, 23.549, 9.345], [0.0, 21.112, 9.345], [1.41, 18.676, 9.345], [2.821, 21.112, 9.345], [4.231, 18.676, 9.345], [5.642, 16.24, 9.345], [1.41, 13.804, 9.345], [2.821, 16.24, 9.345], [4.231, 13.804, 9.345], [5.642, 11.368, 9.345], [1.41, 8.932, 9.345], [2.821, 11.368, 9.345], [4.231, 8.932, 9.345], [5.642, 6.496, 9.345], [1.41, 4.06, 9.345], [2.821, 6.496, 9.345], [4.231, 4.06, 9.345], [5.642, 1.624, 9.345], [2.821, 1.624, 9.345], [2.821, 0.0, 7.016], [0.0, 0.0, 7.016], [1.41, 26.797, 7.016], [2.821, 24.361, 7.016], [4.231, 26.797, 7.016], [0.0, 24.361, 7.016], [1.41, 21.925, 7.016], [2.821, 19.488, 7.016], [4.231, 21.925, 7.016], [0.0, 19.488, 7.016], [1.41, 17.052, 7.016], [2.821, 14.616, 7.016], [4.231, 17.052, 7.016], [0.0, 14.616, 7.016], [1.41, 12.18, 7.016], [2.821, 9.744, 7.016], [4.231, 12.18, 7.016], [0.0, 9.744, 7.016], [1.41, 7.308, 7.016], [2.821, 4.872, 7.016], [4.231, 7.308, 7.016], [0.0, 4.872, 7.016], [1.41, 2.436, 7.016], [4.231, 2.436, 7.016]]}}, {"contact_thickness": "5 planes", "contact_strains": [0.0001, -0.0027], "area_A2": 164.92, "weight": 0.5, "values": {"electron_barrier_eV": 0.897, "hole_barrier_eV": 1.348, "work_function_of_slab_underside_eV": 4.14, "vacuum_level_change_on_adding_sheet_eV": 1.034, "rigid_work_of_separation_J_per_m2": 2.393, "spacing_between_outer_planes_A": 2.174}, "largest_force_eV_per_A": 0.027, "structure_from_learned_potential": {"cell_A": [[5.642, 0.0, 0.0], [0.0, 29.233, 0.0], [0.0, 0.0, 27.703]], "symbols": ["Se", "Se", "Pd", "Pd", "Se", "Se", "Se", "Se", "Pd", "Pd", "Se", "Se", "Se", "Se", "Pd", "Pd", "Se", "Se", "Se", "Se", "Pd", "Pd", "Se", "Se", "Se", "Se", "Pd", "Pd", "Se", "Se", "Al", "Al", "Al", "Al", "Al", "Al", "Al", "Al", "Al", "Al", "Al", "Al", "Al", "Al", "Al", "Al", "Al", "Al", "Al", "Al", "Al", "Al", "Al", "Al", "Al", "Al", "Al", "Al", "Al", "Al", "Al", "Al", "Al", "Al", "Al", "Al", "Al", "Al", "Al", "Al", "Al", "Al", "Al", "Al", "Al", "Al", "Al", "Al", "Al", "Al", "Al", "Al", "Al", "Al", "Al", "Al", "Al", "Al", "Al", "Al", "Al", "Al", "Al", "Al", "Al", "Al", "Al", "Al", "Al", "Al", "Al", "Al", "Al", "Al", "Al", "Al", "Al", "Al", "Al", "Al", "Al", "Al", "Al", "Al", "Al", "Al", "Al", "Al", "Al", "Al", "Al", "Al", "Al", "Al", "Al", "Al", "Al", "Al", "Al", "Al", "Al", "Al", "Al", "Al", "Al", "Al", "Al", "Al", "Al", "Al", "Al", "Al", "Al", "Al", "Al", "Al", "Al", "Al", "Al", "Al"], "positions_A": [[0.326, 0.706, 20.399], [1.848, 3.738, 20.622], [2.491, 1.557, 19.765], [5.313, 4.45, 19.775], [3.072, 5.082, 19.041], [4.692, 2.259, 19.014], [0.198, 6.657, 20.605], [1.782, 9.54, 20.477], [2.374, 7.306, 19.74], [5.284, 10.237, 19.445], [2.99, 10.636, 18.718], [4.607, 7.921, 18.938], [0.212, 12.363, 20.703], [0.899, 14.679, 20.105], [1.924, 12.786, 18.979], [5.953, 16.288, 18.157], [3.329, 16.73, 18.45], [3.999, 13.662, 17.975], [0.811, 18.126, 20.001], [2.49, 21.166, 20.342], [2.952, 19.027, 19.242], [5.979, 21.978, 19.63], [3.768, 22.611, 18.889], [5.236, 19.766, 18.817], [1.014, 24.117, 20.647], [1.901, 26.888, 19.988], [2.79, 24.806, 19.114], [5.505, 27.91, 19.115], [3.19, 28.653, 18.849], [4.9, 25.695, 18.218], [4.174, 26.813, 16.148], [1.424, 26.794, 16.172], [2.693, 24.369, 16.407], [4.11, 21.963, 16.33], [-0.047, 24.3, 16.227], [1.304, 21.959, 16.288], [2.787, 19.566, 16.379], [4.358, 17.116, 16.241], [-0.012, 19.552, 16.291], [1.522, 17.182, 16.248], [2.788, 14.663, 16.14], [4.296, 12.048, 16.172], [0.119, 14.65, 16.271], [1.411, 12.173, 16.338], [2.817, 9.679, 16.305], [4.304, 7.262, 16.359], [0.043, 9.717, 16.355], [1.477, 7.263, 16.273], [2.867, 4.805, 16.408], [4.296, 2.364, 16.337], [0.059, 4.824, 16.32], [1.474, 2.389, 16.242], [2.813, -0.03, 16.348], [0.033, -0.065, 16.328], [0.0, 27.609, 13.95], [2.821, 27.609, 13.95], [4.231, 25.173, 13.95], [0.0, 22.737, 13.95], [1.41, 25.173, 13.95], [2.821, 22.737, 13.95], [4.231, 20.3, 13.95], [0.0, 17.864, 13.95], [1.41, 20.3, 13.95], [2.821, 17.864, 13.95], [4.231, 15.428, 13.95], [0.0, 12.992, 13.95], [1.41, 15.428, 13.95], [2.821, 12.992, 13.95], [4.231, 10.556, 13.95], [5.642, 8.12, 13.95], [1.41, 10.556, 13.95], [2.821, 8.12, 13.95], [4.231, 5.684, 13.95], [5.642, 3.248, 13.95], [1.41, 5.684, 13.95], [2.821, 3.248, 13.95], [4.231, 0.812, 13.95], [1.41, 0.812, 13.95], [1.41, 28.421, 11.638], [4.231, 28.421, 11.638], [0.0, 25.985, 11.638], [1.41, 23.549, 11.638], [2.821, 25.985, 11.638], [4.231, 23.549, 11.638], [0.0, 21.112, 11.638], [1.41, 18.676, 11.638], [2.821, 21.112, 11.638], [4.231, 18.676, 11.638], [5.642, 16.24, 11.638], [1.41, 13.804, 11.638], [2.821, 16.24, 11.638], [4.231, 13.804, 11.638], [5.642, 11.368, 11.638], [1.41, 8.932, 11.638], [2.821, 11.368, 11.638], [4.231, 8.932, 11.638], [5.642, 6.496, 11.638], [1.41, 4.06, 11.638], [2.821, 6.496, 11.638], [4.231, 4.06, 11.638], [5.642, 1.624, 11.638], [2.821, 1.624, 11.638], [2.821, 0.0, 9.328], [0.0, 0.0, 9.328], [1.41, 26.797, 9.328], [2.821, 24.361, 9.328], [4.231, 26.797, 9.328], [0.0, 24.361, 9.328], [1.41, 21.925, 9.328], [2.821, 19.488, 9.328], [4.231, 21.925, 9.328], [0.0, 19.488, 9.328], [1.41, 17.052, 9.328], [2.821, 14.616, 9.328], [4.231, 17.052, 9.328], [0.0, 14.616, 9.328], [1.41, 12.18, 9.328], [2.821, 9.744, 9.328], [4.231, 12.18, 9.328], [0.0, 9.744, 9.328], [1.41, 7.308, 9.328], [2.821, 4.872, 9.328], [4.231, 7.308, 9.328], [0.0, 4.872, 9.328], [1.41, 2.436, 9.328], [4.231, 2.436, 9.328], [4.231, 0.812, 7.0], [1.41, 0.812, 7.0], [2.821, 27.609, 7.0], [4.231, 25.173, 7.0], [5.642, 27.609, 7.0], [1.41, 25.173, 7.0], [2.821, 22.737, 7.0], [4.231, 20.3, 7.0], [5.642, 22.737, 7.0], [1.41, 20.3, 7.0], [2.821, 17.864, 7.0], [4.231, 15.428, 7.0], [5.642, 17.864, 7.0], [1.41, 15.428, 7.0], [2.821, 12.992, 7.0], [4.231, 10.556, 7.0], [5.642, 12.992, 7.0], [1.41, 10.556, 7.0], [2.821, 8.12, 7.0], [4.231, 5.684, 7.0], [5.642, 8.12, 7.0], [1.41, 5.684, 7.0], [2.821, 3.248, 7.0], [5.642, 3.248, 7.0]]}, "structure_after_dft": {"cell_A": [[5.642, 0.0, 0.0], [0.0, 29.233, 0.0], [0.0, 0.0, 27.703]], "symbols": ["Se", "Se", "Pd", "Pd", "Se", "Se", "Se", "Se", "Pd", "Pd", "Se", "Se", "Se", "Se", "Pd", "Pd", "Se", "Se", "Se", "Se", "Pd", "Pd", "Se", "Se", "Se", "Se", "Pd", "Pd", "Se", "Se", "Al", "Al", "Al", "Al", "Al", "Al", "Al", "Al", "Al", "Al", "Al", "Al", "Al", "Al", "Al", "Al", "Al", "Al", "Al", "Al", "Al", "Al", "Al", "Al", "Al", "Al", "Al", "Al", "Al", "Al", "Al", "Al", "Al", "Al", "Al", "Al", "Al", "Al", "Al", "Al", "Al", "Al", "Al", "Al", "Al", "Al", "Al", "Al", "Al", "Al", "Al", "Al", "Al", "Al", "Al", "Al", "Al", "Al", "Al", "Al", "Al", "Al", "Al", "Al", "Al", "Al", "Al", "Al", "Al", "Al", "Al", "Al", "Al", "Al", "Al", "Al", "Al", "Al", "Al", "Al", "Al", "Al", "Al", "Al", "Al", "Al", "Al", "Al", "Al", "Al", "Al", "Al", "Al", "Al", "Al", "Al", "Al", "Al", "Al", "Al", "Al", "Al", "Al", "Al", "Al", "Al", "Al", "Al", "Al", "Al", "Al", "Al", "Al", "Al", "Al", "Al", "Al", "Al", "Al", "Al"], "positions_A": [[1.856, 0.048, 20.289], [2.613, 3.251, 20.083], [3.246, 1.373, 18.606], [6.727, 4.506, 18.621], [4.34, 5.226, 18.372], [5.691, 2.253, 18.443], [1.714, 6.484, 19.994], [3.359, 9.222, 20.841], [3.896, 7.384, 19.305], [5.552, 11.092, 18.212], [3.195, 10.473, 18.857], [6.134, 8.281, 18.727], [0.119, 12.398, 20.651], [0.975, 14.562, 20.214], [2.037, 12.594, 19.152], [5.844, 16.209, 18.27], [3.248, 16.838, 18.561], [3.871, 13.819, 18.144], [0.806, 18.171, 20.104], [2.51, 21.298, 20.349], [2.912, 19.138, 19.264], [6.073, 22.066, 19.399], [3.81, 22.742, 18.762], [5.233, 19.786, 18.869], [1.14, 24.23, 20.252], [2.682, 27.078, 20.579], [2.987, 25.112, 18.796], [7.701, 27.852, 18.083], [4.672, 28.599, 18.304], [5.442, 25.607, 18.282], [3.939, 26.76, 16.522], [1.223, 26.612, 16.226], [2.715, 24.262, 16.337], [4.137, 21.876, 16.362], [-0.088, 24.195, 16.309], [1.328, 21.889, 16.414], [2.798, 19.514, 16.474], [4.356, 17.079, 16.335], [0.003, 19.495, 16.364], [1.52, 17.129, 16.421], [2.779, 14.649, 16.188], [4.282, 12.144, 16.316], [0.103, 14.645, 16.34], [1.454, 12.185, 16.497], [2.802, 9.738, 16.36], [4.169, 7.342, 16.496], [-0.02, 9.719, 16.23], [1.392, 7.37, 16.435], [2.767, 4.926, 16.395], [4.23, 2.477, 16.334], [0.048, 4.97, 16.239], [1.479, 2.498, 16.434], [2.872, 0.122, 16.3], [0.183, -0.089, 16.269], [0.0, 27.609, 14.022], [2.821, 27.609, 14.022], [4.231, 25.173, 14.022], [0.0, 22.737, 14.022], [1.41, 25.173, 14.022], [2.821, 22.737, 14.022], [4.231, 20.3, 14.022], [0.0, 17.864, 14.022], [1.41, 20.3, 14.022], [2.821, 17.864, 14.022], [4.231, 15.428, 14.022], [0.0, 12.992, 14.022], [1.41, 15.428, 14.022], [2.821, 12.992, 14.022], [4.231, 10.556, 14.022], [5.642, 8.12, 14.022], [1.41, 10.556, 14.022], [2.821, 8.12, 14.022], [4.231, 5.684, 14.022], [5.642, 3.248, 14.022], [1.41, 5.684, 14.022], [2.821, 3.248, 14.022], [4.231, 0.812, 14.022], [1.41, 0.812, 14.022], [1.41, 28.421, 11.699], [4.231, 28.421, 11.699], [0.0, 25.985, 11.699], [1.41, 23.549, 11.699], [2.821, 25.985, 11.699], [4.231, 23.549, 11.699], [0.0, 21.112, 11.699], [1.41, 18.676, 11.699], [2.821, 21.112, 11.699], [4.231, 18.676, 11.699], [5.642, 16.24, 11.699], [1.41, 13.804, 11.699], [2.821, 16.24, 11.699], [4.231, 13.804, 11.699], [5.642, 11.368, 11.699], [1.41, 8.932, 11.699], [2.821, 11.368, 11.699], [4.231, 8.932, 11.699], [5.642, 6.496, 11.699], [1.41, 4.06, 11.699], [2.821, 6.496, 11.699], [4.231, 4.06, 11.699], [5.642, 1.624, 11.699], [2.821, 1.624, 11.699], [2.821, 0.0, 9.387], [0.0, 0.0, 9.387], [1.41, 26.797, 9.387], [2.821, 24.361, 9.387], [4.231, 26.797, 9.387], [0.0, 24.361, 9.387], [1.41, 21.925, 9.387], [2.821, 19.488, 9.387], [4.231, 21.925, 9.387], [0.0, 19.488, 9.387], [1.41, 17.052, 9.387], [2.821, 14.616, 9.387], [4.231, 17.052, 9.387], [0.0, 14.616, 9.387], [1.41, 12.18, 9.387], [2.821, 9.744, 9.387], [4.231, 12.18, 9.387], [0.0, 9.744, 9.387], [1.41, 7.308, 9.387], [2.821, 4.872, 9.387], [4.231, 7.308, 9.387], [0.0, 4.872, 9.387], [1.41, 2.436, 9.387], [4.231, 2.436, 9.387], [4.231, 0.812, 7.052], [1.41, 0.812, 7.052], [2.821, 27.609, 7.052], [4.231, 25.173, 7.052], [5.642, 27.609, 7.052], [1.41, 25.173, 7.052], [2.821, 22.737, 7.052], [4.231, 20.3, 7.052], [5.642, 22.737, 7.052], [1.41, 20.3, 7.052], [2.821, 17.864, 7.052], [4.231, 15.428, 7.052], [5.642, 17.864, 7.052], [1.41, 15.428, 7.052], [2.821, 12.992, 7.052], [4.231, 10.556, 7.052], [5.642, 12.992, 7.052], [1.41, 10.556, 7.052], [2.821, 8.12, 7.052], [4.231, 5.684, 7.052], [5.642, 8.12, 7.052], [1.41, 5.684, 7.052], [2.821, 3.248, 7.052], [5.642, 3.248, 7.052]]}}], "notes_on_the_results": {"notes": ["in the first cell, the atoms of the sheet's lowest plane lie from 1.72 to 2.68 Å over the contact's top plane, and the barriers are means over places that differ by up to 0.34 eV", "in the second cell, the atoms of the sheet's lowest plane lie from 1.79 to 2.51 Å over the contact's top plane, and the barriers are means over places that differ by up to 0.41 eV", "a bond in the sheet has changed by over 10%, so the barriers only say where the free sheet's edges would lie"]}, "run_times": ["starting structure from the learned potential PET-MAD, 2 runs (126 to 150 atoms): 95 to 140 s each on 16 vCPUs (AMD EPYC).", "r²SCAN+rVV10 relaxation in our DFT code, 4 runs (126 to 150 atoms): 768 to 1,987 s each on 60 vCPUs (AMD EPYC).", "r²SCAN+rVV10 single point in our DFT code, 2 runs (126 to 150 atoms): 138 to 145 s each on 60 vCPUs (AMD EPYC).", "r²SCAN+rVV10 single points on the whole and its two parts in our DFT code, 2 runs (126 to 150 atoms): 256 to 410 s each on 60 vCPUs (AMD EPYC)."]}